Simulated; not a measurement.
{"formula": "K2Sb4O11", "space_group": "C2/m", "property": "refractive index and optical absorption", "method": {"name": "r²SCAN by independent particles, moved to HSE06's gap, without excitons, local fields, phonons or spin–orbit coupling", "program": "dft", "known_error": "In our tests on 54 crystals with direct gaps over 1.2 eV, it missed the refractive index measured below the gap by 3% on average, while Abbe numbers were about a quarter too high, and absorption near the edge was often only half the measured."}, "notes": ["If p, d or f levels of Sb form a band edge, spin–orbit coupling mixes them, which can brighten a weak or forbidden transition, though not one that parity forbids, and can shrink the spread between polarisations.", "The onsets share the error of HSE06's gap. In our tests on 31 oxides and halides of Zn, Cd, Ga, In, Ge, Sn or Sb, HSE06's gap was nearly always narrower than the measured one, by 0.55 eV on average.", "The remaining notes are on the crystal's structure and ground state.", "The gap in r²SCAN is typically 20 to 30% too narrow, by our tests."], "structure": {"cell": {"a": 19.522, "b": 7.572, "c": 7.194, "beta": 94.77}, "sites": [["K", "4i", 0.0132, 0, 0.2623], ["K", "4i", 0.2424, 0, 0.0042], ["Sb", "4i", 0.4244, 0, 0.3842], ["Sb", "4i", 0.4282, 0, 0.9033], ["Sb", "8j", 0.1746, 0.2424, 0.4343], ["O", "4g", 0, 0.3282, 0], ["O", "4i", 0.1615, 0, 0.3534], ["O", "4i", 0.3331, 0, 0.4922], ["O", "4i", 0.3821, 0, 0.1346], ["O", "4i", 0.4765, 0, 0.6557], ["O", "8j", 0.0877, 0.2446, 0.5671], ["O", "8j", 0.1297, 0.3037, 0.1878], ["O", "8j", 0.2355, 0.2116, 0.6674]], "relaxed_in": "r²SCAN", "starting_structure": "a calculated one from the Materials Project"}, "values": {"refractive_index_at_long_wavelengths": 1.74, "electronic_permittivity": 3.04, "refractive_index_at_589_nm": 1.77, "refractive_index_at_589_nm_by_polarisation": {"at 20° from c": 1.76, "along b": 1.76, "at 25° from a": 1.79}, "birefringence_at_long_wavelengths": 0.034, "birefringence_at_589_nm": 0.036, "abbe_number": 37, "onset_of_direct_absorption_at_1_per_μm_eV": 4.39, "onset_above_band_gap_eV": 0.5, "onset_of_direct_absorption_at_10_per_μm_eV": 5.12, "direct_absorption_at_589_nm_per_μm": 0, "efficiency_of_an_ideal_solar_cell_0.5_μm_thick_by_direct_absorption_percent": 0.0}, "ground_state": {"method": "r²SCAN", "program": "dft", "energy_above_hull_meV_per_atom": 0, "magnetic_order": "none"}, "notes_on_the_results": {"notes": ["Every transition is moved up by 1.05 eV, which makes the least direct gap 3.93 eV, as in HSE06. The band gap in HSE06 is 3.88 eV, and without phonons nothing is absorbed between the two.", "The transition across r²SCAN's least direct gap, at Γ, is forbidden or nearly so: its Kane energy 2|p|²/m is under 0.01 eV. The first transition at that point whose mean Kane energy is 1 eV or more lies 0.89 eV higher.", "Direct absorption that is under 1 per μm, but can still matter in a thick piece, begins at the least direct gap of 3.93 eV.", "Some polarisation reaches 1 per μm at 4.34 eV, and at 4.74 eV all of them do, a spread of 0.41 eV. The first polarisation lies nearly perpendicular to the ab plane and the last along a, 86° apart.", "Up to 11 eV, the mean ε₂, smoothed by 0.1 eV, has a peak of 1.8 at 7.5 eV."]}, "run_times": {"this_property": ["HSE06 single point with band energies (34 atoms, 24 k-points, bands at 3 k-points): 45 s on 32 vCPUs (AMD EPYC).", "r²SCAN single point with independent-particle optics (34 atoms, 36 k-points, 253 bands, k·p interpolation between the k-points): 64 s on 16 vCPUs (AMD EPYC).", "r²SCAN single point with independent-particle optics (34 atoms, 36 k-points, 1 k-point for the optics, 56 empty bands): 23 s on 16 vCPUs (AMD EPYC).", "Together these used 47 vCPU-minutes."]}}